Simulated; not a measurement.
{"property": "binding of a point defect to a dislocation", "host": "GaP", "host_structure": "zinc-blende", "dislocation": "Lomer edge dislocation", "burgers_vector": "1/2⟨110⟩, 3.86 Å long", "line": "⟨110⟩", "glide_plane": "{001}", "core": "Ga core", "form": "5/7 ring (rings as seen along the line)", "defect": "Cd in place of Ga", "series": ["Substitutes for Ga, and its vacancy, at the Lomer edge dislocation (Ga core) in GaP, by defect", "Cd in place of Ga at the dislocations of GaP, by dislocation"], "definition": "The defect's energy in the perfect crystal less that at its best place found at the core, each over the same cell without it, so that a positive value means attraction. The defect is defined by the atoms added and removed, and may take any shape. The main value has the Fermi level at the middle of each method's own gap, and on each side the charge that HSE06 makes stable there, among those found. The cores' own bands keep their filling.", "cell": "A periodic cell of 560 atoms, 15.4 Å long along the line, has two straight dislocations of opposite sign. Each lies 19 Å from the nearest other, and the cell was strained to cancel its mean stress, except along the line. The two cores are chemically unlike, and can carry opposite charges, which shifts each one's electrostatic potential. One dislocation takes the defect.", "method": "Plane-wave PAW DFT in our DFT code, at 0 K, with no vibrations or spin–orbit coupling. Every run has a cutoff of 330 eV (the middle of its fade, and below the program's default for many elements) and Gaussian smearing of 0.01 eV. r²SCAN relaxed the structures, at its own lattice. The values in HSE06 and a dielectric-dependent r²SCAN hybrid (10.7% exact exchange, which is 1/ε∞ in r²SCAN) are single points on those. Each supercell's energy follows our DFT code's search for lower electronic states, magnetic ones included. The reference is a perfect supercell of 576 atoms with the same length along the line. Forces are under 0.02 eV/Å, at the k-point (¼, ¼, ¼). Charged cells have Kumagai and Oba's correction, with r²SCAN's static permittivity (a mean of 11.4), and the two cells are aligned by the potential at the atoms farthest from the cores. A charge counts only where our own test finds its carriers bound to the defect, and not spread through the cell or along a core. A carrier that only a hybrid's own relaxation would trap is missed.", "search": "At the core the learned potential PET-MAD made 54 relaxations, from unlike sites and from random leaps. At each charge of the main search another learned potential relaxed 32 starts. DFT relaxed 23 structures: the lowest of those and some sites picked for their strain or bonding, and at other charges its own lowest and some with a bond opened. The perfect crystal was searched likewise, with 4 in DFT.", "known_errors": "This kind of calculation missed its small check against measurements. In Si, r²SCAN binds neutral O 44% and neutral B 90% more strongly than measured, and neutral Au 53% more weakly, though measurements average over sites. A weaker check of sites, mostly against images of nitride alloys, passed with 9 of 10: in eight cases in GaN, AlN and diamond (four from one experiment) r²SCAN puts the solute on the observed side of the core, as its size alone would, and in GaN it picks the dislocation that gathers more Al, but not the one that gathers more Mg. Binding energies in other hosts, and the charge levels, are unchecked. In 15 repeats, a cell with 1.8 times the atoms changed r²SCAN's binding by 0.025 eV (3%) on average, and by up to 0.08 eV (20%) for a charged dopant in GaAs. In 5, a longer line changed it by 0.016 eV (1%) on average. In 29 random cases, two searches from different seeds, one twice as wide and neither with exchanges of atoms, gave main values within 0.05 eV in 25. For a vacancy and an interstitial in SiC they differed by 0.6 and 0.7 eV (19 and 66%). In 6 cases the energy at some charge differed by over 0.1 eV, so the other charges and the levels are less sure. On 67 bindings in 14 semiconductors, r²SCAN in VASP differed by 0.024 eV (2%) on average, and at most by 0.18 eV (43%), for Cu in InP. That leaves out five in which VASP ended in another spin state, and those in which it gave no value. In 58 tests of r²SCAN, PBEsol and RPBE on small cells, these settings gave forces within 0.5% of those at 600 eV with the default cores.", "doubts": ["A charged defect's binding here includes the electrostatic potential of a charged line, which depends on the distance to the other core, and in a real crystal on its screening.", "Some of these results are doubtful; see the notes after them."], "charge": {"at_the_core": -1, "in_the_perfect_crystal": -1}, "binding_energy_eV": {"r²SCAN": 0.56, "HSE06": 0.56, "dielectric-dependent r²SCAN hybrid": 0.56}, "agreement": "All find attraction. They span 0.00 eV, or 0% of their mean size.", "by_charge": {"+3": {"r²SCAN at the core": "4 P at 2.59–2.60 Å, 0.0 μB, but not stable while the clean core is neutral, so the core itself may hold these carriers", "r²SCAN in the perfect crystal": "not calculated"}, "+2": {"r²SCAN at the core": "4 P at 2.56–2.60 Å, 1.0 μB, but not stable while the clean core is neutral, so the core itself may hold these carriers", "r²SCAN in the perfect crystal": "not calculated"}, "+1": {"r²SCAN at the core": "4 P at 2.54–2.61 Å, 0.0 μB", "r²SCAN in the perfect crystal": "leaves holes in a band"}, "0": {"r²SCAN at the core": "4 P at 2.58–2.61 Å, 1.0 μB", "r²SCAN in the perfect crystal": "leaves holes in a band"}, "−1": {"r²SCAN at the core": "4 P at 2.57–2.62 Å, 0.0 μB", "r²SCAN in the perfect crystal": "4 P at 2.49–2.50 Å, 0.0 μB", "binding_eV": {"r²SCAN": 0.56, "HSE06": 0.56}}}, "charge_levels": {"about": "Transitions between the charges that count, in eV above the perfect crystal's valence edge, so with no shallow, hydrogen-like ones. HSE06 has only the charges that r²SCAN makes stable, or nearly so, in or near its gap, at the core or in the crystal. The core's are given only within the window in which the clean core stays neutral, as judged by the clean array's bands and by opening a bond to trap two carriers.", "r²SCAN": {"crystal's_gap": 1.85, "in_the_perfect_crystal": "none found", "window": [0.34, 1.14], "at_the_core": {"0/−1": 0.4}, "binding_eV_with_the_Fermi_level_at_the_window's_ends": [0.63, 0.56]}, "HSE06": {"crystal's_gap": 2.23, "in_the_perfect_crystal": "none found", "window": [0.5, 1.59], "at_the_core": {"+1/−1": 0.68}, "binding_eV_with_the_Fermi_level_at_the_window's_ends": [0.93, 0.56]}}, "by_place": {"about": "r²SCAN's binding at each unlike place that it relaxed, with the charge −1 there and in the perfect crystal. ", "columns": ["x from the core's middle (Å)", "y", "the clean site's volume (% over the crystal's)", "nearest atoms", "binding (eV)"], "rows": [[0.0, 3.9, 11.0, "4 P at 2.57–2.62 Å", 0.56], [2.1, 1.3, 10.5, "4 P at 2.55–2.63 Å", 0.39], [-4.7, -1.3, 1.1, "4 P at 2.51–2.55 Å", 0.08], [-9.6, 7.0, 0.0, "4 P at 2.48–2.50 Å", 0.03, "between the dislocations"], [1.2, -1.6, 3.7, "3 P + 1 Ga at 2.45–2.53 Å", -1.02], [0.0, -4.5, -10.6, "4 P at 2.44–2.46 Å", -1.29]]}, "structures_in_r²SCAN": {"about": "Of the main states. Atoms are given in Å from the guest, with z along the line, and at the core y normal to {001}. The crystal's nearest neighbours are 2.36 Å apart. A Löwdin charge depends on its basis, and suits only a comparison of the two places.", "clean_core": {"period_ang": 3.86, "in_7.71_ang_of_line": {"rings_of_3_4_5_or_7_atoms": {"5": 4, "7": 4}, "atoms_without_their_four_usual_neighbours": {"Ga bonded to 1 Ga and 3 P": 4}}, "shortest_and_longest_bonds_ang": {"Ga–P": [2.27, 2.62], "Ga–Ga": [2.42, 2.42]}, "least_and_greatest_bond_angle_deg": [99, 133]}, "at_the_core": {"ang_from_the_core's_middle": 3.9, "side": "away from the extra half-plane (stretched)", "clean_site's_Voronoi_volume_percent_over_the_crystal's": 11.0, "clean_site's_neighbours": {"P": 4}, "electron's_potential_energy_at_the_clean_site_over_the_far_atoms'_eV": 0.03, "nearest_atoms": "4 P at 2.57–2.62 Å", "ang_off_its_site": 0.02, "host_atoms_that_moved_over_0.3_bonds": 0, "Lowdin_charge_e": 1.28, "moment_added_to_the_cell_muB": 0.0, "charge_correction_eV": 0.06, "atoms": ["Cd 0.00 0.00 0.00", "P 0.00 -1.58 -2.03", "P 0.00 -1.58 2.03", "P -2.06 1.62 0.00", "P 2.06 1.62 0.00", "Ga 0.00 -0.03 3.85", "Ga 0.00 -0.03 -3.86", "Ga 2.30 -2.63 1.95", "Ga -2.31 -2.63 1.95", "Ga -2.30 -2.62 -1.96", "Ga 2.31 -2.63 -1.96", "Ga 1.97 3.00 1.91", "Ga -1.97 3.00 1.91", "Ga -1.97 3.00 -1.92", "Ga 1.97 3.00 -1.92", "Ga -4.07 0.31 0.00", "Ga 4.07 0.31 0.00"]}, "in_the_perfect_crystal": {"nearest_atoms": "4 P at 2.49–2.50 Å", "ang_off_its_site": 0.0, "host_atoms_that_moved_over_0.3_bonds": 0, "Lowdin_charge_e": 1.32, "moment_added_to_the_cell_muB": 0.0, "charge_correction_eV": 0.07, "atoms": ["Cd 0.00 0.00 0.00", "P 1.18 -0.84 2.03", "P 1.18 -0.84 -2.03", "P -2.35 -0.83 0.00", "P 0.00 2.50 0.00", "Ga 0.03 -0.02 -3.87", "Ga 0.03 -0.02 3.87", "Ga -3.37 -0.02 -1.92", "Ga -3.37 -0.02 1.92", "Ga -1.11 3.18 -1.92", "Ga -2.26 -3.15 0.00", "Ga -1.10 3.18 1.92", "Ga 2.22 3.18 0.00", "Ga 1.14 -3.15 -1.95", "Ga 3.35 -0.02 -1.95", "Ga 1.14 -3.15 1.96", "Ga 3.35 -0.02 1.96"]}}, "notes_on_the_results": {"doubts": ["So whatever happens over about 5 Å from a core may owe more to the cell than to a lone dislocation."]}, "run_times": ["r²SCAN relaxation of the host alone in the dipole's cell, with a search for lower electronic states, in our DFT code (560 atoms): 37 s on one H200.", "a search of a defect's sites and shapes, with the learned potential PET-MAD, 2 runs (560 to 576 atoms): 229 to 257 s each on 16 vCPUs (AMD EPYC 9755).", "r²SCAN relaxation of the defect in the dipole's cell, with a search for lower electronic states, in our DFT code, 23 runs (560 atoms): 42 to 127 s each on one H100.", "relaxations with a learned potential, and not DFT, 8 runs (560 to 576 atoms): 3 to 7 s each on one shared H100.", "r²SCAN relaxation of the host after the guest has left, in the dipole's cell, with a search for lower electronic states, in our DFT code, 3 runs (560 atoms): 55 to 58 s each on one H100.", "HSE06 single point of the defect in the dipole's cell, with a search for lower electronic states, in our DFT code, 5 runs (560 atoms): 81 to 267 s each on one H100.", "HSE06 single point of the host alone in the dipole's cell, with a search for lower electronic states, in our DFT code (560 atoms): 84 s on one H200.", "r²SCAN relaxation of carriers that the clean core traps, in the dipole's cell, with a search for lower electronic states, in our DFT code (560 atoms): 41 s on one H200.", "HSE06 single point of carriers that the clean core traps, in the dipole's cell, with a search for lower electronic states, in our DFT code (560 atoms): 81 s on one H100.", "r²SCAN relaxation of carriers that the clean core traps, in the dipole's cell, with a search for lower electronic states, in our DFT code (560 atoms): 63 s on one H100.", "dielectric-dependent r²SCAN hybrid single point of the defect in the dipole's cell, with a search for lower electronic states, in our DFT code (560 atoms): 110 s on one H100.", "dielectric-dependent r²SCAN hybrid single point of the host alone in the dipole's cell, with a search for lower electronic states, in our DFT code (560 atoms): 104 s on one H200.", "r²SCAN relaxation of the host alone in the perfect supercell, with a search for lower electronic states, in our DFT code (576 atoms): 35 s on one H200.", "r²SCAN relaxation of the defect in the perfect supercell, with a search for lower electronic states, in our DFT code, 4 runs (576 atoms): 40 to 73 s each on one H100.", "HSE06 single point of the defect in the perfect supercell, with a search for lower electronic states, in our DFT code (576 atoms): 90 s on one H100.", "HSE06 single point of the host alone in the perfect supercell, with a search for lower electronic states, in our DFT code (576 atoms): 79 s on one H200.", "dielectric-dependent r²SCAN hybrid single point of the defect in the perfect supercell, with a search for lower electronic states, in our DFT code (576 atoms): 123 s on one H100.", "dielectric-dependent r²SCAN hybrid single point of the host alone in the perfect supercell, with a search for lower electronic states, in our DFT code (576 atoms): 112 s on one H200."]}